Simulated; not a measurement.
{"series": "exchange with a surface group, as the crystal changes (reaction: GeH₄(g) + H* → GeH₃* + H₂(g); face: (001)-2×1; cover of the other sites: H; strain: that of growth on Si; at a surface Si atom)", "what_changes": "the crystal", "about": "These values are gathered from the members' own records, and the series may have further members that aren't given here. A pair of members is compared in the methods that have both. The methods disagree on it if two put it in opposite orders, each by more than any stated margin, and it's otherwise too close to tell if one is within that margin. Signs are counted likewise. A percentage is null where the mean size is within the margin. Agreement between methods doesn't show that they're right.", "quantities": [{"quantity": "the barrier from the lowest earlier minimum on the surface to the saddle, in eV", "methods_and_checks": [{"for": ["Si", "Si₀.₅Ge₀.₅"], "about": "Plane-wave PAW DFT on slabs in the DFT code, with no zero-point terms. A learned potential proposed the structures, r²SCAN+rVV10 converged them, and any other method is a single point on those. This sort of step hasn't been checked against measurements. Where 17 of our saddles' energies from the gas were set against experiments, mostly for small molecules on silicon and metals, r²SCAN+rVV10 was off by 0.38 eV on average (70% of their mean size), and too low in 16. On the same structures the error was 0.30 eV (55%) in rev-vdW-DF2, 0.28 eV (51%) in RPBE. RPBE has no dispersion term, so can put a state that dispersion binds, as it does a large adsorbed molecule, far too high. The methods' agreement is therefore also counted without it. A value “on a cluster” is a hybrid's on the slab, corrected to the named method on a cluster that is cut from it, and so isn't independent of that hybrid's."}, {"for": ["Si₀.₇₅Ge₀.₂₅"], "about": "Plane-wave PAW DFT on slabs in the DFT code, with no zero-point terms. A learned potential proposed the structures, r²SCAN+rVV10 converged them, and any other method is a single point on those. This sort of step hasn't been checked against measurements. Where 17 of our saddles' energies from the gas were set against experiments, mostly for small molecules on silicon and metals, r²SCAN+rVV10 was off by 0.38 eV on average (70% of their mean size), and too low in 16. On the same structures the error was 0.30 eV (55%) in rev-vdW-DF2, 0.28 eV (51%) in RPBE. RPBE has no dispersion term, so can put a state that dispersion binds, as it does a large adsorbed molecule, far too high. The methods' agreement is therefore also counted without it."}], "members": [{"member": "Si", "r²SCAN+rVV10": 2.08, "CCSD(T) on a cluster": 2.24, "HSE06-D3(BJ)": 2.16, "rev-vdW-DF2": 1.94, "RPBE": 1.99, "ωB97M-V": 2.27}, {"member": "Si₀.₅Ge₀.₅", "note": "Its own record lists a doubt.", "r²SCAN+rVV10": 2.08, "CCSD(T) on a cluster": 2.23, "HSE06-D3(BJ)": 2.16, "rev-vdW-DF2": 1.93, "RPBE": 1.98, "ωB97M-V": 2.26}, {"member": "Si₀.₇₅Ge₀.₂₅", "note": "Its own record lists a doubt.", "r²SCAN+rVV10": 2.08, "HSE06-D3(BJ)": 2.15, "rev-vdW-DF2": 1.94, "RPBE": 2.04, "ωB97M-V": 2.24}], "agreement": {"margin": 0.03, "all methods but CCSD(T) on a cluster and RPBE": {"on_each_member's_sign": {"agree": 3, "disagree": 0}, "on_each_pair's_order": {"agree": 0, "disagree": 0, "too_close_to_tell": 3}}, "all methods": {"on_each_member's_sign": {"agree": 3, "disagree": 0}, "on_each_pair's_order": {"agree": 0, "disagree": 0, "too_close_to_tell": 3}}, "HSE06-D3(BJ) against r²SCAN+rVV10": {"on_each_member's_sign": {"agree": 3, "disagree": 0}, "on_each_pair's_order": {"agree": 0, "disagree": 0, "too_close_to_tell": 3}, "mean_difference": 0.0767, "mean_absolute_difference_as_percent_of_the_mean_size": 3.7, "mean_absolute_difference_in_changes_between_members_as_percent_of_their_mean_size": null}, "rev-vdW-DF2 against r²SCAN+rVV10": {"on_each_member's_sign": {"agree": 3, "disagree": 0}, "on_each_pair's_order": {"agree": 0, "disagree": 0, "too_close_to_tell": 3}, "mean_difference": -0.143, "mean_absolute_difference_as_percent_of_the_mean_size": 6.9, "mean_absolute_difference_in_changes_between_members_as_percent_of_their_mean_size": null}, "ωB97M-V against r²SCAN+rVV10": {"on_each_member's_sign": {"agree": 3, "disagree": 0}, "on_each_pair's_order": {"agree": 0, "disagree": 0, "too_close_to_tell": 3}, "mean_difference": 0.177, "mean_absolute_difference_as_percent_of_the_mean_size": 8.5, "mean_absolute_difference_in_changes_between_members_as_percent_of_their_mean_size": null}, "RPBE against r²SCAN+rVV10": {"on_each_member's_sign": {"agree": 3, "disagree": 0}, "on_each_pair's_order": {"agree": 0, "disagree": 0, "too_close_to_tell": 3}, "mean_difference": -0.0767, "mean_absolute_difference_as_percent_of_the_mean_size": 3.7, "mean_absolute_difference_in_changes_between_members_as_percent_of_their_mean_size": null}, "CCSD(T) on a cluster against r²SCAN+rVV10": {"on_each_member's_sign": {"agree": 2, "disagree": 0}, "on_each_pair's_order": {"agree": 0, "disagree": 0, "too_close_to_tell": 1}, "mean_difference": 0.155, "mean_absolute_difference_as_percent_of_the_mean_size": 7.5, "mean_absolute_difference_in_changes_between_members_as_percent_of_their_mean_size": null}}}, {"quantity": "the largest rise on the whole way from the reactants to the products, any desorption included, in eV", "methods_and_checks": [{"for": ["Si", "Si₀.₅Ge₀.₅"], "about": "Plane-wave PAW DFT on slabs in the DFT code, with no zero-point terms. A learned potential proposed the structures, r²SCAN+rVV10 converged them, and any other method is a single point on those. This sort of step hasn't been checked against measurements. Where 17 of our saddles' energies from the gas were set against experiments, mostly for small molecules on silicon and metals, r²SCAN+rVV10 was off by 0.38 eV on average (70% of their mean size), and too low in 16. On the same structures the error was 0.30 eV (55%) in rev-vdW-DF2, 0.28 eV (51%) in RPBE. RPBE has no dispersion term, so can put a state that dispersion binds, as it does a large adsorbed molecule, far too high. The methods' agreement is therefore also counted without it. A value “on a cluster” is a hybrid's on the slab, corrected to the named method on a cluster that is cut from it, and so isn't independent of that hybrid's."}, {"for": ["Si₀.₇₅Ge₀.₂₅"], "about": "Plane-wave PAW DFT on slabs in the DFT code, with no zero-point terms. A learned potential proposed the structures, r²SCAN+rVV10 converged them, and any other method is a single point on those. This sort of step hasn't been checked against measurements. Where 17 of our saddles' energies from the gas were set against experiments, mostly for small molecules on silicon and metals, r²SCAN+rVV10 was off by 0.38 eV on average (70% of their mean size), and too low in 16. On the same structures the error was 0.30 eV (55%) in rev-vdW-DF2, 0.28 eV (51%) in RPBE. RPBE has no dispersion term, so can put a state that dispersion binds, as it does a large adsorbed molecule, far too high. The methods' agreement is therefore also counted without it."}], "members": [{"member": "Si", "r²SCAN+rVV10": 2.08, "CCSD(T) on a cluster": 2.24, "HSE06-D3(BJ)": 2.16, "rev-vdW-DF2": 1.94, "RPBE": 2.17, "ωB97M-V": 2.27}, {"member": "Si₀.₅Ge₀.₅", "note": "Its own record lists a doubt.", "r²SCAN+rVV10": 2.08, "CCSD(T) on a cluster": 2.23, "HSE06-D3(BJ)": 2.16, "rev-vdW-DF2": 1.93, "RPBE": 2.15, "ωB97M-V": 2.26}, {"member": "Si₀.₇₅Ge₀.₂₅", "note": "Its own record lists a doubt.", "r²SCAN+rVV10": 2.08, "HSE06-D3(BJ)": 2.15, "rev-vdW-DF2": 1.94, "RPBE": 2.24, "ωB97M-V": 2.24}], "agreement": {"margin": 0.03, "all methods but CCSD(T) on a cluster and RPBE": {"on_each_member's_sign": {"agree": 3, "disagree": 0}, "on_each_pair's_order": {"agree": 0, "disagree": 0, "too_close_to_tell": 3}}, "all methods": {"on_each_member's_sign": {"agree": 3, "disagree": 0}, "on_each_pair's_order": {"agree": 0, "disagree": 0, "too_close_to_tell": 3}}, "HSE06-D3(BJ) against r²SCAN+rVV10": {"on_each_member's_sign": {"agree": 3, "disagree": 0}, "on_each_pair's_order": {"agree": 0, "disagree": 0, "too_close_to_tell": 3}, "mean_difference": 0.0767, "mean_absolute_difference_as_percent_of_the_mean_size": 3.7, "mean_absolute_difference_in_changes_between_members_as_percent_of_their_mean_size": null}, "rev-vdW-DF2 against r²SCAN+rVV10": {"on_each_member's_sign": {"agree": 3, "disagree": 0}, "on_each_pair's_order": {"agree": 0, "disagree": 0, "too_close_to_tell": 3}, "mean_difference": -0.143, "mean_absolute_difference_as_percent_of_the_mean_size": 6.9, "mean_absolute_difference_in_changes_between_members_as_percent_of_their_mean_size": null}, "ωB97M-V against r²SCAN+rVV10": {"on_each_member's_sign": {"agree": 3, "disagree": 0}, "on_each_pair's_order": {"agree": 0, "disagree": 0, "too_close_to_tell": 3}, "mean_difference": 0.177, "mean_absolute_difference_as_percent_of_the_mean_size": 8.5, "mean_absolute_difference_in_changes_between_members_as_percent_of_their_mean_size": null}, "RPBE against r²SCAN+rVV10": {"on_each_member's_sign": {"agree": 3, "disagree": 0}, "on_each_pair's_order": {"agree": 0, "disagree": 0, "too_close_to_tell": 3}, "mean_difference": 0.107, "mean_absolute_difference_as_percent_of_the_mean_size": 5.1, "mean_absolute_difference_in_changes_between_members_as_percent_of_their_mean_size": null}, "CCSD(T) on a cluster against r²SCAN+rVV10": {"on_each_member's_sign": {"agree": 2, "disagree": 0}, "on_each_pair's_order": {"agree": 0, "disagree": 0, "too_close_to_tell": 1}, "mean_difference": 0.155, "mean_absolute_difference_as_percent_of_the_mean_size": 7.5, "mean_absolute_difference_in_changes_between_members_as_percent_of_their_mean_size": null}}}, {"quantity": "the saddle's energy from the gas, in eV", "methods_and_checks": [{"for": ["Si", "Si₀.₅Ge₀.₅"], "about": "Plane-wave PAW DFT on slabs in the DFT code, with no zero-point terms. A learned potential proposed the structures, r²SCAN+rVV10 converged them, and any other method is a single point on those. This sort of step hasn't been checked against measurements. Where 17 of our saddles' energies from the gas were set against experiments, mostly for small molecules on silicon and metals, r²SCAN+rVV10 was off by 0.38 eV on average (70% of their mean size), and too low in 16. On the same structures the error was 0.30 eV (55%) in rev-vdW-DF2, 0.28 eV (51%) in RPBE. RPBE has no dispersion term, so can put a state that dispersion binds, as it does a large adsorbed molecule, far too high. The methods' agreement is therefore also counted without it. A value “on a cluster” is a hybrid's on the slab, corrected to the named method on a cluster that is cut from it, and so isn't independent of that hybrid's."}, {"for": ["Si₀.₇₅Ge₀.₂₅"], "about": "Plane-wave PAW DFT on slabs in the DFT code, with no zero-point terms. A learned potential proposed the structures, r²SCAN+rVV10 converged them, and any other method is a single point on those. This sort of step hasn't been checked against measurements. Where 17 of our saddles' energies from the gas were set against experiments, mostly for small molecules on silicon and metals, r²SCAN+rVV10 was off by 0.38 eV on average (70% of their mean size), and too low in 16. On the same structures the error was 0.30 eV (55%) in rev-vdW-DF2, 0.28 eV (51%) in RPBE. RPBE has no dispersion term, so can put a state that dispersion binds, as it does a large adsorbed molecule, far too high. The methods' agreement is therefore also counted without it."}], "members": [{"member": "Si", "r²SCAN+rVV10": 1.89, "CCSD(T) on a cluster": 1.98, "HSE06-D3(BJ)": 1.86, "rev-vdW-DF2": 1.74, "RPBE": 2.17, "ωB97M-V": 2.0}, {"member": "Si₀.₅Ge₀.₅", "note": "Its own record lists a doubt.", "r²SCAN+rVV10": 1.88, "CCSD(T) on a cluster": 1.96, "HSE06-D3(BJ)": 1.84, "rev-vdW-DF2": 1.74, "RPBE": 2.15, "ωB97M-V": 1.98}, {"member": "Si₀.₇₅Ge₀.₂₅", "note": "Its own record lists a doubt.", "r²SCAN+rVV10": 1.89, "HSE06-D3(BJ)": 1.84, "rev-vdW-DF2": 1.75, "RPBE": 2.24, "ωB97M-V": 1.97}], "agreement": {"margin": 0.03, "all methods but CCSD(T) on a cluster and RPBE": {"on_each_member's_sign": {"agree": 3, "disagree": 0}, "on_each_pair's_order": {"agree": 0, "disagree": 0, "too_close_to_tell": 3}}, "all methods": {"on_each_member's_sign": {"agree": 3, "disagree": 0}, "on_each_pair's_order": {"agree": 0, "disagree": 0, "too_close_to_tell": 3}}, "HSE06-D3(BJ) against r²SCAN+rVV10": {"on_each_member's_sign": {"agree": 3, "disagree": 0}, "on_each_pair's_order": {"agree": 0, "disagree": 0, "too_close_to_tell": 3}, "mean_difference": -0.04, "mean_absolute_difference_as_percent_of_the_mean_size": 2.1, "mean_absolute_difference_in_changes_between_members_as_percent_of_their_mean_size": null}, "rev-vdW-DF2 against r²SCAN+rVV10": {"on_each_member's_sign": {"agree": 3, "disagree": 0}, "on_each_pair's_order": {"agree": 0, "disagree": 0, "too_close_to_tell": 3}, "mean_difference": -0.143, "mean_absolute_difference_as_percent_of_the_mean_size": 7.6, "mean_absolute_difference_in_changes_between_members_as_percent_of_their_mean_size": null}, "ωB97M-V against r²SCAN+rVV10": {"on_each_member's_sign": {"agree": 3, "disagree": 0}, "on_each_pair's_order": {"agree": 0, "disagree": 0, "too_close_to_tell": 3}, "mean_difference": 0.0967, "mean_absolute_difference_as_percent_of_the_mean_size": 5.1, "mean_absolute_difference_in_changes_between_members_as_percent_of_their_mean_size": null}, "RPBE against r²SCAN+rVV10": {"on_each_member's_sign": {"agree": 3, "disagree": 0}, "on_each_pair's_order": {"agree": 0, "disagree": 0, "too_close_to_tell": 3}, "mean_difference": 0.3, "mean_absolute_difference_as_percent_of_the_mean_size": 15.9, "mean_absolute_difference_in_changes_between_members_as_percent_of_their_mean_size": null}, "CCSD(T) on a cluster against r²SCAN+rVV10": {"on_each_member's_sign": {"agree": 2, "disagree": 0}, "on_each_pair's_order": {"agree": 0, "disagree": 0, "too_close_to_tell": 1}, "mean_difference": 0.085, "mean_absolute_difference_as_percent_of_the_mean_size": 4.5, "mean_absolute_difference_in_changes_between_members_as_percent_of_their_mean_size": null}}}, {"quantity": "the adsorption energy, in eV", "methods_and_checks": [{"for": ["Si", "Si₀.₅Ge₀.₅"], "about": "Plane-wave PAW DFT on slabs in the DFT code, with no zero-point terms. A learned potential proposed the structures, r²SCAN+rVV10 converged them, and any other method is a single point on those. This sort of step hasn't been checked against measurements. Where 17 of our saddles' energies from the gas were set against experiments, mostly for small molecules on silicon and metals, r²SCAN+rVV10 was off by 0.38 eV on average (70% of their mean size), and too low in 16. On the same structures the error was 0.30 eV (55%) in rev-vdW-DF2, 0.28 eV (51%) in RPBE. RPBE has no dispersion term, so can put a state that dispersion binds, as it does a large adsorbed molecule, far too high. The methods' agreement is therefore also counted without it. A value “on a cluster” is a hybrid's on the slab, corrected to the named method on a cluster that is cut from it, and so isn't independent of that hybrid's."}, {"for": ["Si₀.₇₅Ge₀.₂₅"], "about": "Plane-wave PAW DFT on slabs in the DFT code, with no zero-point terms. A learned potential proposed the structures, r²SCAN+rVV10 converged them, and any other method is a single point on those. This sort of step hasn't been checked against measurements. Where 17 of our saddles' energies from the gas were set against experiments, mostly for small molecules on silicon and metals, r²SCAN+rVV10 was off by 0.38 eV on average (70% of their mean size), and too low in 16. On the same structures the error was 0.30 eV (55%) in rev-vdW-DF2, 0.28 eV (51%) in RPBE. RPBE has no dispersion term, so can put a state that dispersion binds, as it does a large adsorbed molecule, far too high. The methods' agreement is therefore also counted without it."}], "members": [{"member": "Si", "r²SCAN+rVV10": -0.19, "CCSD(T) on a cluster": -0.26, "HSE06-D3(BJ)": -0.3, "rev-vdW-DF2": -0.19, "RPBE": 0.18, "ωB97M-V": -0.27}, {"member": "Si₀.₅Ge₀.₅", "note": "Its own record lists a doubt.", "r²SCAN+rVV10": -0.2, "CCSD(T) on a cluster": -0.27, "HSE06-D3(BJ)": -0.32, "rev-vdW-DF2": -0.2, "RPBE": 0.18, "ωB97M-V": -0.28}, {"member": "Si₀.₇₅Ge₀.₂₅", "note": "Its own record lists a doubt.", "r²SCAN+rVV10": -0.19, "HSE06-D3(BJ)": -0.31, "rev-vdW-DF2": -0.19, "RPBE": 0.19, "ωB97M-V": -0.27}], "agreement": {"margin": 0.03, "all methods but CCSD(T) on a cluster and RPBE": {"on_each_member's_sign": {"agree": 3, "disagree": 0}, "on_each_pair's_order": {"agree": 0, "disagree": 0, "too_close_to_tell": 3}}, "all methods": {"on_each_member's_sign": {"agree": 0, "disagree": 3}, "on_each_pair's_order": {"agree": 0, "disagree": 0, "too_close_to_tell": 3}}, "HSE06-D3(BJ) against r²SCAN+rVV10": {"on_each_member's_sign": {"agree": 3, "disagree": 0}, "on_each_pair's_order": {"agree": 0, "disagree": 0, "too_close_to_tell": 3}, "mean_difference": -0.117, "mean_absolute_difference_as_percent_of_the_mean_size": 60.3, "mean_absolute_difference_in_changes_between_members_as_percent_of_their_mean_size": null}, "rev-vdW-DF2 against r²SCAN+rVV10": {"on_each_member's_sign": {"agree": 3, "disagree": 0}, "on_each_pair's_order": {"agree": 0, "disagree": 0, "too_close_to_tell": 3}, "mean_difference": 0.0, "mean_absolute_difference_as_percent_of_the_mean_size": 0.0, "mean_absolute_difference_in_changes_between_members_as_percent_of_their_mean_size": null}, "ωB97M-V against r²SCAN+rVV10": {"on_each_member's_sign": {"agree": 3, "disagree": 0}, "on_each_pair's_order": {"agree": 0, "disagree": 0, "too_close_to_tell": 3}, "mean_difference": -0.08, "mean_absolute_difference_as_percent_of_the_mean_size": 41.4, "mean_absolute_difference_in_changes_between_members_as_percent_of_their_mean_size": null}, "RPBE against r²SCAN+rVV10": {"on_each_member's_sign": {"agree": 0, "disagree": 3}, "on_each_pair's_order": {"agree": 0, "disagree": 0, "too_close_to_tell": 3}, "mean_difference": 0.377, "mean_absolute_difference_as_percent_of_the_mean_size": 194.8, "mean_absolute_difference_in_changes_between_members_as_percent_of_their_mean_size": null}, "CCSD(T) on a cluster against r²SCAN+rVV10": {"on_each_member's_sign": {"agree": 2, "disagree": 0}, "on_each_pair's_order": {"agree": 0, "disagree": 0, "too_close_to_tell": 1}, "mean_difference": -0.07, "mean_absolute_difference_as_percent_of_the_mean_size": 35.9, "mean_absolute_difference_in_changes_between_members_as_percent_of_their_mean_size": null}}}, {"quantity": "the reaction energy, in eV", "methods_and_checks": [{"for": ["Si", "Si₀.₅Ge₀.₅"], "about": "Plane-wave PAW DFT on slabs in the DFT code, with no zero-point terms. A learned potential proposed the structures, r²SCAN+rVV10 converged them, and any other method is a single point on those. This sort of step hasn't been checked against measurements. Where 17 of our saddles' energies from the gas were set against experiments, mostly for small molecules on silicon and metals, r²SCAN+rVV10 was off by 0.38 eV on average (70% of their mean size), and too low in 16. On the same structures the error was 0.30 eV (55%) in rev-vdW-DF2, 0.28 eV (51%) in RPBE. RPBE has no dispersion term, so can put a state that dispersion binds, as it does a large adsorbed molecule, far too high. The methods' agreement is therefore also counted without it. A value “on a cluster” is a hybrid's on the slab, corrected to the named method on a cluster that is cut from it, and so isn't independent of that hybrid's."}, {"for": ["Si₀.₇₅Ge₀.₂₅"], "about": "Plane-wave PAW DFT on slabs in the DFT code, with no zero-point terms. A learned potential proposed the structures, r²SCAN+rVV10 converged them, and any other method is a single point on those. This sort of step hasn't been checked against measurements. Where 17 of our saddles' energies from the gas were set against experiments, mostly for small molecules on silicon and metals, r²SCAN+rVV10 was off by 0.38 eV on average (70% of their mean size), and too low in 16. On the same structures the error was 0.30 eV (55%) in rev-vdW-DF2, 0.28 eV (51%) in RPBE. RPBE has no dispersion term, so can put a state that dispersion binds, as it does a large adsorbed molecule, far too high. The methods' agreement is therefore also counted without it."}], "members": [{"member": "Si", "r²SCAN+rVV10": -0.3, "CCSD(T) on a cluster": -0.29, "HSE06-D3(BJ)": -0.41, "rev-vdW-DF2": -0.34, "RPBE": -0.09, "ωB97M-V": -0.25}, {"member": "Si₀.₅Ge₀.₅", "note": "Its own record lists a doubt.", "r²SCAN+rVV10": -0.31, "CCSD(T) on a cluster": -0.3, "HSE06-D3(BJ)": -0.42, "rev-vdW-DF2": -0.35, "RPBE": -0.1, "ωB97M-V": -0.26}, {"member": "Si₀.₇₅Ge₀.₂₅", "note": "Its own record lists a doubt.", "r²SCAN+rVV10": -0.3, "HSE06-D3(BJ)": -0.41, "rev-vdW-DF2": -0.34, "RPBE": -0.1, "ωB97M-V": -0.25}], "agreement": {"margin": 0.03, "all methods but CCSD(T) on a cluster and RPBE": {"on_each_member's_sign": {"agree": 3, "disagree": 0}, "on_each_pair's_order": {"agree": 0, "disagree": 0, "too_close_to_tell": 3}}, "all methods": {"on_each_member's_sign": {"agree": 3, "disagree": 0}, "on_each_pair's_order": {"agree": 0, "disagree": 0, "too_close_to_tell": 3}}, "HSE06-D3(BJ) against r²SCAN+rVV10": {"on_each_member's_sign": {"agree": 3, "disagree": 0}, "on_each_pair's_order": {"agree": 0, "disagree": 0, "too_close_to_tell": 3}, "mean_difference": -0.11, "mean_absolute_difference_as_percent_of_the_mean_size": 36.3, "mean_absolute_difference_in_changes_between_members_as_percent_of_their_mean_size": null}, "rev-vdW-DF2 against r²SCAN+rVV10": {"on_each_member's_sign": {"agree": 3, "disagree": 0}, "on_each_pair's_order": {"agree": 0, "disagree": 0, "too_close_to_tell": 3}, "mean_difference": -0.04, "mean_absolute_difference_as_percent_of_the_mean_size": 13.2, "mean_absolute_difference_in_changes_between_members_as_percent_of_their_mean_size": null}, "ωB97M-V against r²SCAN+rVV10": {"on_each_member's_sign": {"agree": 3, "disagree": 0}, "on_each_pair's_order": {"agree": 0, "disagree": 0, "too_close_to_tell": 3}, "mean_difference": 0.05, "mean_absolute_difference_as_percent_of_the_mean_size": 16.5, "mean_absolute_difference_in_changes_between_members_as_percent_of_their_mean_size": null}, "RPBE against r²SCAN+rVV10": {"on_each_member's_sign": {"agree": 3, "disagree": 0}, "on_each_pair's_order": {"agree": 0, "disagree": 0, "too_close_to_tell": 3}, "mean_difference": 0.207, "mean_absolute_difference_as_percent_of_the_mean_size": 68.1, "mean_absolute_difference_in_changes_between_members_as_percent_of_their_mean_size": null}, "CCSD(T) on a cluster against r²SCAN+rVV10": {"on_each_member's_sign": {"agree": 2, "disagree": 0}, "on_each_pair's_order": {"agree": 0, "disagree": 0, "too_close_to_tell": 1}, "mean_difference": 0.01, "mean_absolute_difference_as_percent_of_the_mean_size": 3.3, "mean_absolute_difference_in_changes_between_members_as_percent_of_their_mean_size": null}}}]}